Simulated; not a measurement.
{"material": "amorphous Ge₅₀Sb₂₀S₃₀", "nominal_atomic_percent": {"Ge": 50.0, "S": 30.0, "Sb": 20.0}, "how_its_cells_were_made": "A learned potential (a NEP) cooled 6 melts of about 100 atoms (starting temperature 1200 K) at 0.7 K/ps, under 0.3 GPa, and another, PET-MAD, annealed them. VASP, in r²SCAN+rVV10 without spin, then relaxed each glass's atoms and volume at 0 K. The melts were cooled under a load, which was chosen to bring six trial glasses near their measured densities. So fast a quench leaves more disorder than a real glass has, and the composition may really crystallise or unmix.", "cells": 6, "density": {"method": "The volume that VASP's r²SCAN+rVV10 gave after the learned potential's quench.", "known_error": "It was about 4% under the measured density in 32 chalcogenide glasses and films.", "g_per_cm3": 4.65}, "thermal_conductivity": {"method": "Calculated by the harmonic theory of Allen and Feldman, in r²SCAN+rVV10 without spin, by our plane-wave PAW DFT code. That relaxed each cell's atoms again at its volume, to 0.003 eV/Å, and found its force constants by perturbation theory, at 300 eV and Γ. They were interpolated to 4×4×4 wavevectors. The long-ranged forces of the Born charges are left out in every cell, and the levels there are smeared by 0.05 eV. A mode's diffusivity sums its couplings to the others by the heat flux, and we gave that sum's delta function a Gaussian's standard deviation of 0.49 to 0.5 meV, which is four spacings of the lower half of the modes. The modes have Bose–Einstein statistics, and the structure is frozen at every temperature. Anharmonicity, the long free paths of sound waves, any electrons' heat and a film's interfaces are left out.", "known_error": "It usually reads low, and it failed its check on changes. For about 35 chalcogenide glasses and films at room temperature, it gave a median of about 0.75 of the measured value, and 0.6 to 1.15 for eight in ten. Most bulk selenides read about 0.7, as did Ge₂Sb₂Te₅, the best-measured film, while one laboratory's films and two Te-rich glasses mostly read high. It followed the changes among bulk Ge–Ga–Se glasses, but among like tellurides it did worse than assuming none. Other temperatures are unchecked, and many such glasses soften or crystallise below 600 K.", "numerical_tests": "In tests on about ten chalcogenide cells, another k-point moved the value at 300 K by up to 4%, and the recommended 500 eV by about 1% at most. Leaving out the Born charges' forces lowered it by 2 to 6%. VASP's force constants, with our own sum, gave 7% more in one cell. Twice the atoms moved GeSe₂'s by −1 ± 3%.", "at_300_k_w_per_m_k": 0.22, "its_standard_error_over_the_cells": 0.003, "by_cell_at_300_k_w_per_m_k": {"1": 0.222, "2": 0.224, "3": 0.22, "4": 0.229, "5": 0.218, "6": 0.209}, "thermal_diffusivity_at_300_k_mm2_per_s": 0.143, "by_temperature_w_per_m_k": {"100 K": 0.191, "150 K": 0.208, "200 K": 0.215, "250 K": 0.218, "300 K": 0.22, "400 K": 0.222, "500 K": 0.223, "600 K": 0.224}, "notes_on_the_results": {"cautions": ["Cell 3: Its response to a field was very uneven, or off by over 10% by the program's estimate, so it was run again without the field.", "Cell 4: Its response to a field was very uneven, or off by over 10% by the program's estimate, so it was run again without the field."]}}, "minimum_thermal_conductivity": {"method": "Cahill and Pohl's formula, for comparison, with the speeds of sound from Voigt's averages of VASP's r²SCAN+rVV10 elastic constants. For those a learned potential proposed how the ions follow a strain.", "known_error": "It reads high. For about 35 chalcogenides, the value at 300 K was a median 1.3 times the measured one, and 1.1 to 2.1 for eight in ten. Such cells' Young's moduli average about 14% under the measured ones, so the speeds are probably a little low.", "longitudinal_and_transverse_speeds_km_per_s": [3.47, 1.95], "at_300_k_w_per_m_k": 0.46, "at_high_temperature_w_per_m_k": 0.48}, "thermodynamics": {"method": "Our harmonic sums over the same r²SCAN+rVV10 modes of our DFT code, at constant volume.", "known_error": "They weren't checked against measurements. They leave out anharmonicity, expansion, the glass transition and the configurational entropy.", "heat_capacity_j_per_g_k": {"100 K": 0.223, "150 K": 0.277, "200 K": 0.305, "250 K": 0.321, "300 K": 0.331, "400 K": 0.341, "500 K": 0.346, "600 K": 0.348}, "vibrational_entropy_at_300_k_j_per_k_and_mole_of_atoms": 36.0, "zero_point_energy_mev_per_atom": 31.7}, "vibrations": {"method": "Our sums over the same harmonic r²SCAN+rVV10 modes and Allen–Feldman diffusivities of our DFT code, with the cells pooled. A participation ratio is 1 where all atoms share a mode's energy equally.", "known_error": "They weren't checked against measurements. In four cells of various glasses, VASP's wavenumbers agreed within about 5 cm⁻¹ (root mean square). So small a cell describes the lowest band poorly, and overstates a localised mode's participation ratio.", "columns": ["per cent of the modes", "their mean diffusivity in mm²/s", "per cent of the conductivity at 300 K", "their mean participation ratio at Γ"], "by_wavenumber_per_cm": {"0 to 50": [8.4, 0.443, 27.9, 0.36], "50 to 100": [23.5, 0.238, 41.6, 0.46], "100 to 150": [17.7, 0.144, 18.6, 0.37], "150 to 200": [13.3, 0.063, 6.0, 0.24], "200 to 250": [12.2, 0.033, 2.7, 0.14], "250 to 300": [10.9, 0.024, 1.7, 0.1], "300 to 350": [8.7, 0.021, 1.1, 0.08], "350 to 400": [4.9, 0.013, 0.4, 0.06], "400 to 450": [0.3, 0.0, 0.0, 0.03]}}, "run_times": ["r²SCAN+rVV10 relaxation, perturbation theory and Allen–Feldman sums in our DFT code, 6 runs (100 atoms): 612 to 794 s each on 16 vCPUs (AMD EPYC).", "r²SCAN+rVV10 relaxation, perturbation theory with a field and Allen–Feldman sums in our DFT code, 2 runs (100 atoms): 666 to 788 s each on 16 vCPUs (AMD EPYC)."]}